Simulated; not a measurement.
{"formula": "Bi14CrO24", "space_group": "P1", "property": "band gap", "method": {"name": "HSE06, without phonons or spin–orbit coupling, but for the values that name the coupling", "program": "dft", "known_error": "We have no test on chromates, and in our tests on 35 oxides of other early transition metals with wide gaps, HSE06 lay 1.0 eV above the measured edge of absorption on average."}, "notes": ["The chromate ion also absorbs light below this gap, by an excitation within the ion, so the gap is no edge of absorption.", "HSE06's band edges were sought on its k-mesh, at points where the ground state's bands lie at or near their edges, and where its own levels pointed to a narrower gap. So a place that symmetry doesn't fix is usually taken from those bands, and is only rough.", "The change that spin–orbit coupling makes to the gap is from HSE06 made self-consistent with it.", "Coordinates of k are in the reciprocal axes of the conventional cell."], "structure": {"cell": {"a": 8.727, "b": 8.737, "c": 10.512, "alpha": 65.93, "beta": 65.79, "gamma": 89.85}, "sites": [["Bi", "1a", 0, 0, 0], ["Bi", "1a", 0.0268, 0.4909, 0.6624], ["Bi", "1a", 0.1129, 0.9321, 0.3518], ["Bi", "1a", 0.1961, 0.4048, 0.9969], ["Bi", "1a", 0.2491, 0.8374, 0.661], ["Bi", "1a", 0.3343, 0.3363, 0.3271], ["Bi", "1a", 0.4037, 0.8053, 0.0042], ["Bi", "1a", 0.5312, 0.7465, 0.3216], ["Bi", "1a", 0.5959, 0.2126, 0.9999], ["Bi", "1a", 0.6745, 0.7091, 0.6698], ["Bi", "1a", 0.7403, 0.1459, 0.3266], ["Bi", "1a", 0.812, 0.6199, 0.9807], ["Bi", "1a", 0.8982, 0.0581, 0.6679], ["Bi", "1a", 0.9352, 0.5518, 0.3216], ["Cr", "1a", 0.4774, 0.3002, 0.6322], ["O", "1a", 0.0051, 0.8765, 0.8231], ["O", "1a", 0.0723, 0.5809, 0.8171], ["O", "1a", 0.0846, 0.3956, 0.422], ["O", "1a", 0.1341, 0.7665, 0.1738], ["O", "1a", 0.1591, 0.0324, 0.5104], ["O", "1a", 0.2269, 0.732, 0.508], ["O", "1a", 0.2751, 0.2239, 0.6929], ["O", "1a", 0.2875, 0.2719, 0.1718], ["O", "1a", 0.354, 0.6454, 0.9063], ["O", "1a", 0.4695, 0.9435, 0.1634], ["O", "1a", 0.4645, 0.6056, 0.1596], ["O", "1a", 0.4917, 0.4487, 0.6885], ["O", "1a", 0.5697, 0.3877, 0.4401], ["O", "1a", 0.581, 0.9039, 0.4208], ["O", "1a", 0.5753, 0.1469, 0.696], ["O", "1a", 0.6414, 0.2735, 0.1548], ["O", "1a", 0.7047, 0.8145, 0.8258], ["O", "1a", 0.7677, 0.5126, 0.8194], ["O", "1a", 0.7992, 0.7834, 0.1487], ["O", "1a", 0.8462, 0.1557, 0.9062], ["O", "1a", 0.8606, 0.9721, 0.5093], ["O", "1a", 0.9225, 0.6707, 0.5087], ["O", "1a", 0.9561, 0.0885, 0.18], ["O", "1a", 0.9805, 0.4598, 0.1453]], "relaxed_in": "r²SCAN", "starting_structure": "a calculated one from the Materials Project"}, "values": {"band_gap_eV": 3.22, "gap_type": "indirect, but nearly direct", "valence_top_at": "near k = (0, 0.07, 0.25)", "conduction_bottom_at": "zone-boundary point k = (0, 0.5, 0.5)", "least_direct_gap_eV": 3.24, "least_direct_gap_at": "zone-boundary point k = (0.5, 0, 0.5)", "band_gap_with_spin_orbit_eV": 3.19, "gap_type_with_spin_orbit": "indirect", "least_direct_gap_with_spin_orbit_eV": 3.23}, "ground_state": {"method": "r²SCAN", "program": "dft", "energy_above_hull_meV_per_atom": 0, "band_gap_eV": 2.4, "band_gap_with_spin_orbit_eV": 2.41, "magnetic_order": "none"}, "run_times": {"this_property": ["HSE06 single point with band energies (39 atoms, 18 k-points, bands at 10 k-points): 3.4 min on 32 vCPUs (AMD EPYC).", "HSE06 single point with band energies (39 atoms, 8 k-points, bands at 3 k-points): 2.6 min on 32 vCPUs (Intel Xeon).", "HSE06+SOC single point with band energies (39 atoms, 8 k-points, bands at 3 k-points): 6.3 min on 32 vCPUs (AMD EPYC).", "Together these used 6.5 vCPU-hours."]}}